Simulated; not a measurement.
{"formula": "Mo2Mn3Si", "space_group": "R-3m", "property": "magnetic ground state among collinear orders", "method": {"name": "r²SCAN", "program": "dft", "known_error": "On metals of V to Ni other than oxides and halides in our tests, it told rightly whether a magnet has a net moment or is an antiferromagnet in 82 of 96, made strong magnets' net moments 14% too large on average, and gave moments to 13 of 22 that have no magnetic order. Its competing phases and elements may have used any of our builds. Put on one zero, their energies agreed within 0.13 meV per atom in nine of ten, but about one magnetic run in fifty ended in another state."}, "notes": ["The moments are spins alone, and a site's is that within a sphere whose radius is about 0.4 of its atom's shortest bond.", "Plain r²SCAN's moments in the antiferromagnetic metals that we tested were about right where the measured ones are large, but 1 to 2 μB too high where those are about 2 μB or less. Plain r²SCAN also gives moments, small or large, to many metals that have no magnetic order."], "caution": "Some of these results are doubtful; see the notes after them.", "values": {"magnetic_order": "antiferromagnetic", "kind_of_order_is_decided_in_this_method": true, "net_moment_μB_per_formula_unit": 0.0, "site_moments_μB": {"Mn": [2.57, -2.57]}, "list_of_orders": [{"order": "spins opposed in none of the Mn–Mn pairs at 2.37 Å, none at 4.11 Å and all at 4.14 Å (2.0 μB on Mn)", "energy_meV_per_magnetic_atom": -21}, {"order": "parallel spins (1.8 μB on Mn)", "energy_meV_per_magnetic_atom": 0}, {"order": "spins opposed in 2/3 of the Mn–Mn pairs at 2.37 Å, 2/3 at 4.11 Å and 2/3 at 4.14 Å", "energy_meV_per_magnetic_atom": 0.1}, {"order": "spins opposed in 1/3 of the Mn–Mn pairs at 2.37 Å, 2/3 at 4.11 Å and 1/3 at 4.14 Å", "energy_meV_per_magnetic_atom": 4.4}, {"order": "the ground state's order (spins opposed in 2/3 of the Mn–Mn pairs at 2.37 Å, 1/3 at 4.11 Å and 2/3 at 4.14 Å)", "energy_meV_per_magnetic_atom": 8.2}]}, "structure": {"cell": {"a": 4.802, "c": 11.868}, "sites": [["Mo", "6c", 0, 0, 0.3755], ["Mn", "9d", 0.5, 0, 0.5], ["Si", "3a", 0, 0, 0]], "relaxed_in": "r²SCAN", "starting_structure": "a calculated one from the Alexandria database"}, "ground_state": {"method": "r²SCAN", "program": "dft", "energy_above_hull_meV_per_atom": 60}, "notes_on_the_results": {"notes": ["By their coarse meshes of k-points, the list's energies can be several meV off.", "Another structure of this formula, one built by analogy with a form of Mo₂Ni₃Si, in space group P6_3/mmc, lies 6 meV per atom below the crystal.", "Spins are opposed in 2/3 of the Mn–Mn pairs at 2.40 Å.", "This is the lowest state found from 15 collinear starts. The list's distances and energies, per Mn, are from rougher runs with fewer k-points, on the structure relaxed from parallel spins. With the two compared states relaxed and with the full k-points, this state lies 34 meV per Mn below parallel spins. The order that is lowest in the list ends 10.3 meV per Mn above this one. The list leaves out further states, from +15.9 up.", "In its magnetic order, a distortion strains the crystal by up to 0.5% and shifts atoms by up to 0.06 Å, which is averaged out in the structure that is given."]}}